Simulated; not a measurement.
{"series": "Loss of H from GaHₙEt₃₋ₙ as a radical, in the gas", "what_changes": "the number of H ligands, n", "about": "These values are gathered from the members' own records, and the series may have further members that aren't given here. A pair of members is compared in the methods that have both. The methods disagree on it if two put it in opposite orders, each by more than any stated margin, and it's otherwise too close to tell if one is within that margin. Signs are counted likewise. A percentage is null where the mean size is within the margin. Agreement between methods doesn't show that they're right.", "quantities": [{"quantity": "the reaction's enthalpy at 298 K, in kJ/mol", "methods_and_checks": ["Single points, in Gaussian bases, on PBE0-D3(BJ) structures, with shared vibrational and spin–orbit terms. CCSD(T) is in a triple-zeta basis, with MP2's correction to quadruple zeta. A member may never have been made. The check that follows covers only the members that are marked as within it. On 36 measured main-group bond enthalpies (nearly all to H, halogens or alkyls, and none of them to Ga or In), ωB97M-V is off by a mean of 10 kJ/mol (3.1%), and passes the marks that were set beforehand."], "members": [{"member": "GaHEt2", "ωB97M-V": 335.8, "PBE0-D3(BJ)": 320.9, "r²SCAN-D4": 324.5, "ωB97M(2)": 336.8, "CCSD(T)": 338.7}, {"member": "GaH2Et", "ωB97M-V": 335.7, "PBE0-D3(BJ)": 321.8, "r²SCAN-D4": 325.6, "ωB97M(2)": 337.7, "CCSD(T)": 339.6}, {"member": "GaH3", "ωB97M-V": 336.7, "PBE0-D3(BJ)": 323.8, "r²SCAN-D4": 327.6, "ωB97M(2)": 339.2, "CCSD(T)": 341.3}], "agreement": {"margin": 4.0, "all methods": {"on_each_member's_sign": {"agree": 3, "disagree": 0}, "on_each_pair's_order": {"agree": 0, "disagree": 0, "too_close_to_tell": 3}}, "PBE0-D3(BJ) against ωB97M-V": {"on_each_member's_sign": {"agree": 3, "disagree": 0}, "on_each_pair's_order": {"agree": 0, "disagree": 0, "too_close_to_tell": 3}, "mean_difference": -13.9, "mean_absolute_difference_as_percent_of_the_mean_size": 4.1, "mean_absolute_difference_in_changes_between_members_as_percent_of_their_mean_size": null}, "r²SCAN-D4 against ωB97M-V": {"on_each_member's_sign": {"agree": 3, "disagree": 0}, "on_each_pair's_order": {"agree": 0, "disagree": 0, "too_close_to_tell": 3}, "mean_difference": -10.2, "mean_absolute_difference_as_percent_of_the_mean_size": 3.0, "mean_absolute_difference_in_changes_between_members_as_percent_of_their_mean_size": null}, "ωB97M(2) against ωB97M-V": {"on_each_member's_sign": {"agree": 3, "disagree": 0}, "on_each_pair's_order": {"agree": 0, "disagree": 0, "too_close_to_tell": 3}, "mean_difference": 1.83, "mean_absolute_difference_as_percent_of_the_mean_size": 0.5, "mean_absolute_difference_in_changes_between_members_as_percent_of_their_mean_size": null}, "CCSD(T) against ωB97M-V": {"on_each_member's_sign": {"agree": 3, "disagree": 0}, "on_each_pair's_order": {"agree": 0, "disagree": 0, "too_close_to_tell": 3}, "mean_difference": 3.8, "mean_absolute_difference_as_percent_of_the_mean_size": 1.1, "mean_absolute_difference_in_changes_between_members_as_percent_of_their_mean_size": null}}}, {"quantity": "the length of the bond that breaks, in Å", "methods_and_checks": ["Relaxed in PBE0-D3(BJ), in the DFT code. On 33 measured gas-phase bond lengths, PBE0-D3(BJ) is off by a mean of 0.009 Å (0.5%), and passes the marks that were set beforehand."], "members": [{"member": "GaHEt2", "PBE0-D3(BJ)": 1.568}, {"member": "GaH2Et", "PBE0-D3(BJ)": 1.562}, {"member": "GaH3", "PBE0-D3(BJ)": 1.554}]}]}